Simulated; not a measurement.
{"formula": "Ba3Te2O9", "space_group": "P6_3/mmc", "property": "dielectric response", "method": {"name": "r²SCAN perturbation theory, at 0 K", "program": "dft", "known_error": "In our tests against measurements, in r²SCAN, electronic permittivities of main-group and closed-shell compounds were typically 4% too high (65 crystals), and static ones under 20 were 4% off (85, mostly measured at room temperature)."}, "notes": ["The indices and the reflectance, at normal incidence, hold well below the gap and above the vibrations, and the polarisability is by Clausius and Mossotti's relation. A single permittivity is a mean over directions, and the single index and the reflectance follow from the mean electronic permittivity. The principal indices are listed lowest first, and the birefringence is their spread.", "Tensors have x along a and y in the plane of a and b, and a Born tensor is that of the atom at its site's listed position, with a row for each direction of the field. An element's sites are numbered in the structure's order.", "The listed frequencies are harmonic, at Γ and transverse, with each degenerate set given once. Stability away from Γ wasn't calculated.", "The values leave out spin–orbit coupling.", "The remaining notes are on the crystal's structure and ground state.", "The gap in r²SCAN is typically 20 to 30% too narrow, by our tests."], "structure": {"cell": {"a": 5.88, "c": 14.359}, "sites": [["Ba", "2c", "1/3", "2/3", 0.25], ["Ba", "4f", "1/3", "2/3", 0.5608], ["Te", "4e", 0, 0, 0.1495], ["O", "6h", 0.8572, 0.7144, 0.25], ["O", "12k", 0.1634, 0.3268, 0.0911]], "relaxed_in": "r²SCAN", "starting_structure": "a measured one from the Crystallography Open Database"}, "values": {"static_permittivity": 15.9, "electronic_permittivity": 3.58, "ionic_permittivity": 12.3, "refractive_index": 1.89, "principal_refractive_indices": [1.885, 1.885, 1.903], "birefringence": 0.019, "reflectance_below_the_gap": 0.095, "electronic_polarisability_Å3_per_formula_unit": 23.7, "static_permittivity_tensor": [[15.2, 0, 0], [0, 15.2, 0], [0, 0, 17.3]], "electronic_permittivity_tensor": [[3.55, 0, 0], [0, 3.55, 0], [0, 0, 3.62]], "born_charges_e": [{"site": "Ba1", "mean": 2.63, "tensor": [[2.79, 0, 0], [0, 2.79, 0], [0, 0, 2.32]]}, {"site": "Ba2", "mean": 2.97, "tensor": [[3.0, 0, 0], [0, 3.0, 0], [0, 0, 2.92]]}, {"site": "Te", "mean": 4.35, "tensor": [[3.94, 0, 0], [0, 3.94, 0], [0, 0, 5.17]]}, {"site": "O1", "mean": -1.87, "tensor": [[-1.56, 0, 0], [0, -1.75, 0], [0, 0, -2.31]]}, {"site": "O2", "mean": -1.94, "tensor": [[-1.63, 0, 0], [0, -2.27, 0.42], [0, 0.52, -1.93]]}], "infrared_active_frequencies_cm-1": [87, 91, 113, 129, 235, 310, 331, 430, 515, 519, 700, 725], "permittivity_that_each_adds": [3.68, 3.09, 0.04, 2.88, 0.18, 1.09, 0.12, 0.48, 0.27, 0.09, 0.33, 0.06], "other_optical_frequencies_cm-1": [51, 54, 60, 72, 81, 92, 99, 102, 103, 106, 106, 118, 119, 130, 142, 170, 202, 216, 227, 261, 264, 273, 277, 296, 303, 339, 410, 424, 430, 438, 444, 444, 519, 588, 632, 632, 694, 695, 701, 749, 757, 765], "highest_polar_longitudinal_frequency_cm-1": 759}, "ground_state": {"method": "r²SCAN", "program": "dft", "energy_above_hull_meV_per_atom": 0, "magnetic_order": "none"}, "notes_on_the_results": {"notes": ["Of the 12.3 that the ions add to the mean permittivity, 3.68 comes from the vibration at 87 cm⁻¹ (kinetic energy 83% Ba), 3.09 from that at 91 cm⁻¹ (54% Ba, 29% Te and 17% O) and 2.88 from that at 129 cm⁻¹ (66% Ba, 19% Te and 15% O). The polar vibrations' mean frequency, weighted by what each adds and taken over inverse squares, is 108 cm⁻¹.", "The lowest optical vibration's kinetic energy is 72% Ba, 15% Te and 13% O, and the highest one's 92% O.", "The structure's symmetry forbids piezoelectricity."]}, "run_times": {"this_property": ["r²SCAN DFPT Γ-point phonons, permittivity and Born charges with their ground state (28 atoms, 32 k-points, 32-point k-mesh for the density and further k-points of its own for the field's response): 91 s on 16 vCPUs (AMD EPYC)."]}}